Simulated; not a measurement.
{"formula": "RbTiO(PO4)", "space_group": "Pna2_1", "property": "relaxed structure and ground state", "method": {"name": "vdW-DF3-opt2", "program": "VASP 6.6.1", "in_general": "The crystal is relaxed with density functional theory in VASP, a plane-wave PAW code, using vdW-DF3-opt2, a nonlocal van der Waals functional, with spin. DFT starts from a learned potential's guess (PET-MAD or PET-OMat) where that lies near the starting structure, and from the starting structure too where the guess goes far. A few collinear magnetic orders are tried wherever a moment survives, and the relaxation keeps the starting symmetry unless such an order lowers it. All this is at 0 K, for perfectly ordered crystals, without zero-point energy, spin–orbit coupling or a Hubbard U. VASP gives the energies, forces and stresses, and our own optimiser moves the atoms and the cell, with the stress corrected for the finite cutoff."}, "values": {"volume_Å3_per_atom": 13.96, "density_g_per_cm3": 3.63, "formation_energy_eV_per_atom": -2.775, "band_gap_eV": 3.14, "least_direct_gap_eV": 3.14, "magnetic_order": "none"}, "structure": {"cell": {"a": 12.979, "b": 6.52, "c": 10.56}, "sites": [["Rb", "4a", 0.1067, 0.1909, 0], ["Rb", "4a", 0.1163, 0.7824, 0.2481], ["Ti", "4a", 0.1279, 0.4992, 0.5677], ["Ti", "4a", 0.2465, 0.7624, 0.8173], ["P", "4a", 0.0006, 0.3333, 0.3128], ["P", "4a", 0.1797, 0.0031, 0.5604], ["O", "4a", 0.0128, 0.481, 0.4251], ["O", "4a", 0.0127, 0.5402, 0.6888], ["O", "4a", 0.0949, 0.8077, 0.8341], ["O", "4a", 0.0986, 0.2001, 0.293], ["O", "4a", 0.1118, 0.1926, 0.5891], ["O", "4a", 0.1132, 0.8129, 0.5296], ["O", "4a", 0.2202, 0.4603, 0.4308], ["O", "4a", 0.2224, 0.5511, 0.6844], ["O", "4a", 0.2484, 0.4605, 0.1749], ["O", "4a", 0.2477, 0.5434, 0.9452]], "relaxed_in": "vdW-DF3-opt2", "starting_structure": "a measured one from the Crystallography Open Database", "before_relaxation": {"space_group": "Pna2_1", "cell": {"a": 12.963, "b": 6.503, "c": 10.561}, "sites": [["Rb", "4a", 0.1055, 0.1921, 0], ["Rb", "4a", 0.115, 0.7835, 0.2488], ["Ti", "4a", 0.1271, 0.4997, 0.5745], ["Ti", "4a", 0.2483, 0.768, 0.8231], ["P", "4a", 0.0003, 0.3331, 0.3169], ["P", "4a", 0.1799, 0.0019, 0.5623], ["O", "4a", 0.0145, 0.4791, 0.4286], ["O", "4a", 0.0136, 0.5389, 0.6943], ["O", "4a", 0.0945, 0.8062, 0.8376], ["O", "4a", 0.0981, 0.2018, 0.2952], ["O", "4a", 0.1129, 0.1904, 0.5901], ["O", "4a", 0.1138, 0.8115, 0.5322], ["O", "4a", 0.222, 0.4607, 0.4315], ["O", "4a", 0.2226, 0.5451, 0.6845], ["O", "4a", 0.2479, 0.4579, 0.1743], ["O", "4a", 0.249, 0.5437, 0.9474]]}}, "measured": ["Measured at 293 K: a = 12.963 Å, b = 6.503 Å and c = 10.561 Å (Norberg et al., Acta Crystallographica B, 2003; COD 2103975). The relaxed volume is 0.4% larger. In the measured cell, the relaxed fractional coordinates put every atom within 0.06 Å of its measured place."], "notes_on_the_results": {"notes": ["Relaxed RbTiO(PO₄): space group Pna2_1, 64 atoms in the primitive cell, 13.96 Å³ per atom, 3.63 g/cm³", "Neighbours: Rb1 and Rb2 have 9 O at 2.76 to 3.41 Å [more O from 3.73 Å]. Ti1 and Ti2 have 6 O at 1.77 to 2.12 Å [TiO₆ octahedron, uneven bonds, angles 82 to 101°]. P1 and P2 have 4 O at 1.54 to 1.56 Å. O1, O2, O4, O6, O9 and O10 have 1 P at 1.54 to 1.56 Å, 1 Ti at 1.97 to 2.12 Å (P–O–Ti 131 to 134°) and 2 Rb at 2.76 to 3.22 Å. O3 and O5 have 1 P at 1.55 to 1.56 Å, 1 Ti at 2.00 to 2.02 Å (P–O–Ti 133 to 135°) and 1 Rb at 3.05 to 3.41 Å. O7 has 2 Ti at 1.81 and 1.89 Å (139° apart) and 2 Rb at 2.80 and 3.15 Å. O8 has 2 Ti at 1.77 and 1.99 Å (137° apart) and 2 Rb at 2.81 and 3.09 Å. The shortest Rb–P distance is 3.36 Å, Ti–Ti 3.47 Å, Rb–Ti 3.67 Å and Rb–Rb 3.74 Å.", "Formation energy: −2.775 eV per atom, from bcc Rb (space group Im-3m), ω-Ti (space group P6/mmm; vdW-DF3-opt2 puts this form 12 meV per atom lower than hcp Ti), black P (space group Cmce; measured enthalpies start from red P or else from white P, which lies higher) and O₂ molecules.", "Magnetism: no moments survive from a start with parallel spins.", "Band gap (vdW-DF3-opt2): 3.14 eV, direct, at the zone-boundary point k = (0, 0.5, 0.5). The conduction bands are as low at Γ, to within 0.01 eV. Here k is in the reciprocal axes of the conventional cell."]}, "run_times": {"this_calculation": ["The learned potential PET-MAD, first guess at the structure, which DFT may not use (64 atoms): 24 s on 4 vCPUs (Intel Xeon).", "VASP, vdW-DF3-opt2 single point, 2 runs (64 atoms): 9.1 min (8 k-points, spin-polarised, light settings) and 21 min (45 k-points) on 32 vCPUs (AMD EPYC).", "The learned potential PET-OMat, finite-difference Hessian to precondition DFT's relaxation (64 atoms): 23 s on 4 vCPUs (Intel Xeon).", "VASP, vdW-DF3-opt2 relaxation (64 atoms, 8 k-points, 3 steps): 18 min on 32 vCPUs (Intel Xeon).", "VASP, vdW-DF3-opt2 single point with band energies (64 atoms, 12 k-points, bands at 89 k-points): 2.0 h on 32 vCPUs (AMD EPYC).", "Together these used 90 vCPU-hours."]}}